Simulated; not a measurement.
{"step": "C2H5* → CH3CH* + H*", "face": "TiN(100)", "about": "Part of a network of reactions for the thermal atomic layer deposition of TiN on itself. The slab was cut from the crystal at rev-vdW-DF2's lattice (a = 4.230 Å), and is 6.4 Å thick, with its lowest 50% of atoms held and N and Ti outermost. In rev-vdW-DF2 it had the lowest surface energy of 6 endings with the film's own formula, of 6 low-index faces that aren't polar, each in its smallest cell. In rev-vdW-DF2's tests of this slab with Cl, CO and an adatom, a finer k-mesh than the energies' moved an energy of adsorption by up to 0.03 eV (1.4%), a wider cell (where the site was the same) by 0.010 eV (0.5%), and more held layers by 0.12 eV (6.2%), where the percentages are of those energies' mean size. Its low work function can bring the program's warning of density in the vacuum, but 7.5 Å more vacuum moved the energies of NH₃, NH₂ and Br by under 0.001 eV (0.1% of their binding). Vibrations are taken on a rigid slab, so by the reduced mass the stretch of a bond to one of its N, other than H's, can be a quarter or more too low.", "method": "Plane-wave PAW DFT in our DFT code. rev-vdW-DF2 made the structures and vibrations, from starts that learned potentials proposed, and r²SCAN+rVV10, optB88-vdW and RPBE are single points on those structures. optB88-vdW is close kin to rev-vdW-DF2, so their agreement shows little, and RPBE has no dispersion, so it binds large fragments too weakly. A star marks what is adsorbed. Each fragment is alone in its cell on a clean face, where a film that grows is crowded and rough. Energies are electronic, with no zero-point energy unless they say so. The slab is Ti48N48, with its lowest 48 atoms held, in a cell of 1.07 nm² by 22.5 Å, with a dipole correction. Its k-mesh is 2×2 shifted for structures and 3×3 for energies, which are extrapolated from a Gaussian smearing of 0.2 eV. Each energy had a search for lower electronic states. rev-vdW-DF2's also tested for a magnet, and the other methods have spin only where it found one. Wavenumbers are with the slab held still, so by the reduced mass the stretch of a bond to one of its atoms is too low, by up to about half where that atom is much the lighter. Reactants and products are each at their lowest found, and apart, from runs that aren't among those timed here. Atoms count as bonded within 1.22 times the sum of their covalent radii plus 0.1 Å, and hollows of different stacking aren't told apart.", "search": "The learned potential PET-MAD began 18 scans and 40 guesses with the bonds half made, and refined the lowest, which it also tried at 24 other places. Another learned potential climbed from 32 copies of the lowest tops. DFT tried 2 of the lowest paths, and a lower one may exist. Moves between sites and conformers are taken to be faster than the step. One calculator jumped between all these structures, which is the likely cause of any warning on its trajectory's energy.", "known_errors": ["Against 15 barriers of small molecules on Ru, Rh, Ir and NiAl, derived from measurements (three are those of functionals that match molecular beams, one of them RPBE), the mean absolute error was 0.41 eV (46% of the mean size) in rev-vdW-DF2, 0.50 (55%) in r²SCAN+rVV10, 0.35 (39%) in optB88-vdW and 0.16 (18%) in RPBE. On average rev-vdW-DF2 put the 7 from the gas 0.56 eV (77%) too low, the 5 splittings on the surface 0.29 eV (31%) too low and the 3 recombinations 0.28 eV (22%) too high. In rev-vdW-DF2, 29 differences between them of over 0.2 eV (0.87 on average) were 58% off, and 86% had the right sign. So rev-vdW-DF2 missed our pass mark (0.2 eV and 25%, with differences under 50% off and 85% right in sign). RPBE met it. Trends between faces are barely tested. No measured case had a halogen, a precursor or a large ligand, or was on Mo or a silicide.", "A random 162 steps were searched again on PET-MAD alone, about three times as hard and from another seed. In rev-vdW-DF2 its top was over 0.1 eV lower (about 14% of a typical barrier) in 24, and that much higher in 11. Only 10 of the lower ones were converged saddles that lead to the products, and those were at most 0.5 eV lower.", "As a test of the program alone, VASP made r²SCAN+rVV10 single points on the same structures for 1099 steps of smaller fragments without spin. Its barriers differed from our DFT code's by a mean 0.004 eV (0.6% of their mean size), and by at most 0.03."], "outcome": "The top is a saddle that was converged on DFT's forces, with a negative curvature along its mode. DFT relaxations from its two sides gave the structures before and after it. Those could stop at 0.05 eV/Å, so either may be a shelf and no true minimum.", "top_above_the_reactants_eV": {"rev-vdW-DF2": 1.85, "r²SCAN+rVV10": 2.1, "optB88-vdW": 1.97, "RPBE": 2.21, "range": "0.36 eV, 18% of their mean size (0.25 eV without RPBE)"}, "reaction_energy_eV": {"rev-vdW-DF2": 1.37, "r²SCAN+rVV10": 1.43, "optB88-vdW": 1.43, "RPBE": 1.66, "range": "0.29 eV, 20% of their mean size (0.06 eV without RPBE)", "signs": "agree"}, "rates": {"about": "By transition-state theory, at kT/h over the highest in free energy of the top and the two sides, with no tunnelling, diffusion or count of equivalent paths. Where two fragments meet, a constant is per site, and is to be multiplied by both coverages. The adsorbate's atoms vibrate harmonically on a rigid slab, with imaginary modes and those under 50 cm⁻¹ raised to that, which understates the entropy of what is loosely bound.", "°C": [200, 300, 400], "forward": {"rev-vdW-DF2_zero_point_change_to_the_top_eV": -0.11, "rev-vdW-DF2_prefactor_over_the_top_at_300_°C_per_s": "1.3e+12", "log10_rate_constant_per_s": {"rev-vdW-DF2": [-6.4, -3.2, -0.9], "r²SCAN+rVV10": [-9.1, -5.4, -2.8], "optB88-vdW": [-7.7, -4.3, -1.8], "RPBE": [-10.3, -6.4, -3.6], "range": [3.9, 3.2, 2.7], "range_without_RPBE": [2.7, 2.2, 1.9]}}, "backward": {"rev-vdW-DF2_zero_point_change_to_the_top_eV": 0.0, "rev-vdW-DF2_prefactor_over_the_top_at_300_°C_per_s": "8.6e+12", "log10_rate_constant_per_s": {"rev-vdW-DF2": [7.9, 8.8, 9.4], "r²SCAN+rVV10": [5.8, 7.1, 8.0], "optB88-vdW": [7.1, 8.2, 8.9], "RPBE": [7.0, 8.1, 8.8], "range": [2.1, 1.7, 1.4], "range_without_RPBE": [2.1, 1.7, 1.4]}}}, "in_rev-vdW-DF2": {"apart": {"C2H5*": "C to 1 Ti", "CH3CH*": "C to 1 N and 2 Ti", "H*": "H to 1 Ti"}, "along_the_path": {"before": {"eV_against_the_top_on_the_structures_mesh": -1.0, "parting_C1–H3_Å": 1.13, "bonded": "C to 1 N and 1 Ti"}, "top": {"eV_against_the_top_on_the_structures_mesh": 0.0, "parting_C1–H3_Å": 1.84, "bonded": "C to 1 N and 2 Ti; H to 1 Ti"}, "after": {"eV_against_the_top_on_the_structures_mesh": -0.15, "parting_C1–H3_Å": 2.38, "bonded": "C to 1 N and 2 Ti; H to 1 Ti"}}, "at_the_top": {"bonds_to_the_slab_Å": {"C1–N(s)": [1.41], "C1–Ti(s)": [2.27, 2.67], "H3–Ti(s)": [1.8]}, "own_bonds_Å": {"C1–H2": 1.12, "C1–C4": 1.52, "C4–H5": 1.1, "C4–H6": 1.11, "C4–H7": 1.1}, "bader_charge_e": -0.12, "bader_charges_e": {"C1": 0.23, "H2": -0.04, "H3": -0.31, "C4": 0.02, "H5": 0.02, "H6": -0.03, "H7": -0.0}, "work_function_eV": {"clean": 3.17, "with_it": 3.15}, "d_band_centre_of_the_bonded_atoms_when_clean_eV": 0.79, "largest_move_of_a_slab_atom_Å": 0.17, "wavenumbers_cm-1": "562i 92 170 224 333 353 537 688 840 1006 1029 1058 1351 1372 1404 1436 1463 2733 2878 2949 3005", "structure_Å": "C1 0.00 0.00 1.49; H2 1.03 0.16 1.90; H3 -0.45 1.76 1.80; C4 -0.93 -0.57 2.54; H5 -0.81 -0.01 3.48; H6 -1.99 -0.45 2.26; H7 -0.74 -1.63 2.74; Ti(s) -0.50 1.65 0.01; Ti(s) 2.10 -0.04 -0.16; N(s) -0.08 -0.49 0.16"}}, "run_times": ["a search for a fragment's poses with the learned potential PET-MAD (103 atoms): 303 s on 16 vCPUs (Intel Xeon).", "a search for a step's saddles with the learned potential PET-MAD (103 atoms): 614 s on 16 vCPUs (AMD EPYC).", "rev-vdW-DF2 search for a saddle and its ends in our DFT code, with the learned potential PET-MAD choosing the steps (103 atoms): 423 s on 16 vCPUs (AMD EPYC).", "rev-vdW-DF2 relaxation of a slab in our DFT code (96 atoms): 72 s on 16 vCPUs (Intel Xeon).", "rev-vdW-DF2 single point on a slab in our DFT code, with a search for lower electronic states, 3 runs (96 to 103 atoms): 50 to 317 s each on 16 vCPUs (AMD EPYC, Intel Xeon).", "r²SCAN+rVV10 single point on a slab in our DFT code, with a search for lower electronic states, 2 runs (96 to 103 atoms): 131 to 223 s each on 16 vCPUs (AMD EPYC, Intel Xeon).", "optB88-vdW single point on a slab in our DFT code, with a search for lower electronic states, 2 runs (96 to 103 atoms): 62 to 105 s each on 16 vCPUs (AMD EPYC, Intel Xeon).", "RPBE single point on a slab in our DFT code, with a search for lower electronic states, 2 runs (96 to 103 atoms): 44 to 47 s each on 16 vCPUs (Intel Xeon).", "searches for saddles and their ends with a learned potential, and not DFT (103 atoms): 17 s on one shared H100.", "rev-vdW-DF2 force constants of an adsorbate by finite differences in our DFT code, 2 runs (103 atoms): 291 to 420 s each on 16 vCPUs (AMD EPYC, Intel Xeon)."]}